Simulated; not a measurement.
{"formula": "Ca8Mg2Ni", "space_group": "C2/m", "property": "relaxed structure and formation energy", "method": {"name": "r²SCAN", "program": "dft", "known_error": "On magnetic metals in our tests, it missed measured formation enthalpies by 0.08 eV per atom and volumes by 2% on average. Its competing phases and elements may have used any of our builds. Put on one zero, their energies agreed within 0.13 meV per atom in nine of ten, but about one magnetic run in fifty ended in another state."}, "notes": ["A learned potential took the relaxation's first steps, and DFT finished it. No distortion of lower symmetry was looked for, except any that an order of spins or orbitals brings, so the crystal may be unstable against one.", "The hull is built from a list of measured and predicted phases of these elements, in the same method. Most of those were relaxed by a learned potential and then loosely by DFT, which in a few left the potential's cell as it was.", "In our tests the cohesive energies of 22 transition metals missed by 0.4 eV per atom on average, and a compound carries its elements' errors in proportion.", "The states at the Fermi level are averaged over about 0.1 eV.", "A label such as Ca1 counts that element's sites, in the structure's order.", "The formation energy is relative to fcc Ca, hcp Mg and ferromagnetic fcc Ni.", "Our list of phases has no other structure of this formula, so none was compared."], "caution": "Some of these results are doubtful; see the notes after them.", "structure": {"cell": {"a": 19.047, "b": 5.814, "c": 7.21, "beta": 110.61}, "sites": [["Ca", "4i", 0.0918, 0, 0.4034], ["Ca", "4i", 0.1367, 0, 0.9436], ["Ca", "4i", 0.2943, 0, 0.7258], ["Ca", "4i", 0.4867, 0, 0.2178], ["Mg", "4i", 0.3188, 0, 0.282], ["Ni", "2a", 0, 0, 0]], "relaxed_in": "r²SCAN", "before_relaxation": {"source": "a calculated one from the Alexandria database", "space_group": "C2/m", "cell": {"a": 19.017, "b": 5.768, "c": 7.227, "beta": 110.37}, "sites": [["Ca", "4i", 0.0928, 0, 0.4062], ["Ca", "4i", 0.1383, 0, 0.9439], ["Ca", "4i", 0.295, 0, 0.7241], ["Ca", "4i", 0.4855, 0, 0.2172], ["Mg", "4i", 0.3179, 0, 0.2807], ["Ni", "2a", 0, 0, 0]]}}, "values": {"formation_energy_eV_per_atom": 0.01, "energy_above_hull_meV_per_atom": 69, "cohesive_energy_eV_per_atom": 2.24, "band_gap_eV": 0.0, "states_at_fermi_level_per_eV_per_atom": 0.95, "unenhanced_sommerfeld_coefficient_mJ_per_K2_per_mol_of_atoms": 2.24, "density_g_per_cm3": 1.9, "volume_Å3_per_atom": 33.97, "magnetic_order": "ferrimagnetic", "kind_of_order_is_decided_in_this_method": false, "net_moment_μB_per_formula_unit": 0.01, "dimensions_of_bonding": 3, "is_polar": false, "nearest_neighbours_Å": {"Ca–Ni": 2.77, "Ca–Ca": 3.35, "Ca–Mg": 3.39}, "neighbours": {"Ca1": "1 Ni at 2.82 Å, 7 Ca at 3.52 to 3.93 Å and 2 Mg at 3.71 Å", "Ca2": "1 Ni at 2.77 Å, 3 Mg (1 at 3.47 and 2 at 3.58 Å) and 7 Ca at 3.66 to 3.85 Å", "Ca3": "4 Mg (1 at 3.39, 2 at 3.61 and 1 at 3.87 Å) and 8 Ca at 3.70 to 4.11 Å", "Ca4": "8 Ca at 3.35 to 4.11 Å, 2 Ni at 3.36 Å and 1 Mg at 3.39 Å", "Mg": "10 Ca at 3.39 to 3.87 Å", "Ni": "8 Ca (2 at 2.77, 2 at 2.82 and 4 at 3.36 Å) [distorted cube]"}, "lowest_mixture_of_other_formulas": [{"formula": "Ca", "share_of_atoms": 0.5}, {"formula": "CaMg2", "space_group": "P6_3/mmc", "share_of_atoms": 0.273, "formation_energy_eV_per_atom": -0.131, "structure_is_from": "the Materials Project"}, {"formula": "Ca3Ni2", "space_group": "C2/m", "share_of_atoms": 0.227, "formation_energy_eV_per_atom": -0.102, "structure_is_from": "our own calculations"}], "energy_above_that_mixture_meV_per_atom": 69}, "notes_on_the_results": {"notes": ["The magnetic order is undecided, since the lowest states are too close to rank with confidence. DFT often gives a metal weak moments that the real one lacks, so this one's may not be real."]}, "run_times": {"relaxation_and_ground_state": ["The learned potential PET-OMat, first guess at the structure, which DFT may not use (11 atoms): 6 s on 4 vCPUs (Intel Xeon).", "r²SCAN single point, 2 runs (11 atoms): 21 s (100 k-points, light settings) and 26 s (24 k-points, spin-polarised) on 4 vCPUs (AMD EPYC).", "r²SCAN single point, 4 runs (11 atoms): from 13 s (100 k-points, spin-polarised, light settings) to 48 s (243 k-points, spin-polarised) on 16 vCPUs (AMD EPYC), summing to 89 s.", "r²SCAN relaxation (11 atoms, 120 k-points, spin-polarised, 5 steps): 45 s on 16 vCPUs (AMD EPYC).", "r²SCAN single point with band energies (11 atoms, 243 k-points, bands at 164 k-points, spin-polarised): 53 s on 16 vCPUs (AMD EPYC).", "Together these used 53 vCPU-minutes."]}}